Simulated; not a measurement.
{"formula": "RbKSnSe3", "space_group": "P-1", "property": "Mössbauer parameters", "of": {"nucleus": "119Sn"}, "method": {"name": "r²SCAN+rVV10", "program": "dft", "known_error": "In our tests its isomer shifts missed 27 measured ones by 0.12 mm/s on average, and its splittings were typically a quarter off, and too large for tin(II)."}, "notes": ["The parameters are for atoms at rest. Velocities are for the γ ray of 23.87 keV. The splitting has the sign of eQVzz, for the excited level's tabulated quadrupole moment Q of −132 mb (Stone, IAEA, INDC(NDS)-0833, 2021).", "The isomer shift is against CaSnO₃ or SnO₂, from the density at the nucleus by a straight line that is fitted to the measured shifts of 27 sites. How well it ranks similar crystals hasn't been tested.", "Spin–orbit coupling is left out, which can move the gradients at and beside Sn. In our tests it moved some heavy elements' by next to nothing, and Bi's in Bi₂Se₃ by over half.", "Where the asymmetry is near 1, the signs and Vzz's axis say little.", "The remaining notes are on the crystal's structure and ground state.", "The gap in r²SCAN+rVV10 is typically 20 to 30% too narrow, by our tests."], "structure": {"cell": {"a": 6.997, "b": 7.727, "c": 8.654, "alpha": 75.77, "beta": 74.21, "gamma": 66.92}, "sites": [["Rb", "2i", 0.1409, 0.4703, 0.1874], ["K", "2i", 0.3999, 0.7939, 0.3864], ["Sn", "2i", 0.1487, 0.9339, 0.8072], ["Se", "2i", 0.1404, 0.1828, 0.5641], ["Se", "2i", 0.2324, 0.0429, 0.0378], ["Se", "2i", 0.3504, 0.5965, 0.7767]], "relaxed_in": "r²SCAN+rVV10", "starting_structure": "a calculated one from the Open Quantum Materials Database"}, "values": {"sites": {"Sn": {"isomer_shift_mm_per_s": 1.51, "quadrupole_splitting_mm_per_s": 1.14, "Vzz_1e21_V_per_m2": 12.0, "asymmetry": 0.98}}}, "ground_state": {"method": "r²SCAN+rVV10", "program": "dft", "energy_above_hull_meV_per_atom": 2, "magnetic_order": "none"}, "notes_on_the_results": {"notes": ["At Sn the asymmetry is so near 1 that the quadrupole splitting and Vzz have no sign.", "By Löwdin's projections, Sn's valence shell holds 1.23 s and 2.11 p electrons, of which the p orbital along the axis of Vzz holds 0.68 electrons, and the two across it 0.71 each on average. These counts move charge from anions to cations, so they compare only between sites with like neighbours, and to about 0.03 electron. In our tests an imbalance of under 0.2 electron followed the gradient poorly. In a few test crystals an s electron was worth about +3.6 mm/s of shift, and a p electron −0.4."]}, "run_times": {"this_property": ["r²SCAN+rVV10 single point with electric field gradients (12 atoms, 120 k-points): 18 s on 16 vCPUs (AMD EPYC).", "r²SCAN+rVV10 single point (12 atoms, 120 k-points): 22 s on 16 vCPUs (Intel Xeon).", "Together these used 11 vCPU-minutes."]}}